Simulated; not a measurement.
{"formula": "LaNiO3", "space_group": "P4/mbm", "property": "band gap", "method": {"name": "HSE06, without phonons or spin–orbit coupling", "program": "dft", "known_error": "In our tests HSE06 and r²SCAN disagreed on which magnets are half-metals, as on Co₂MnSi and Co₂FeSi, and we have no test of one spin's gap against measurement."}, "notes": ["HSE06 exaggerates a metal's splitting of the spins, and can make a half-metal of one that really has no such gap, or no moments.", "The calculation keeps the crystal's symmetry, so it could miss a gap that needs orbitals or charges to order, or atoms to pair.", "The remaining notes are on the crystal's structure and ground state.", "r²SCAN+U can choose the wrong magnetic order, or give one to a crystal that really has none."], "caution": "The crystal's structure or ground state is in some doubt; see the notes after the results.", "structure": {"cell": {"a": 5.4, "c": 3.882}, "sites": [["La", "2c", 0, 0.5, 0.5], ["Ni", "2a", 0, 0, 0], ["O", "2b", 0, 0, 0.5], ["O", "4g", 0.2155, 0.7155, 0]], "relaxed_in": "r²SCAN+U (U = 2.4 eV on Ni)", "starting_structure": "a calculated one from the Alexandria database"}, "values": {"band_gap_eV": 0.0, "gap_of_one_spin_eV": 3.62, "sizes_of_the_largest_moments_within_atomic_spheres_μB": {"Ni": 1.18}}, "measured": ["Measured on LaNiO3 (phase not stated): band gap 0 eV (metallic, no gap)."], "ground_state": {"method": "r²SCAN+U", "program": "dft", "energy_above_hull_meV_per_atom": 15, "band_gap_eV": 0.0, "magnetic_order": "ferromagnetic"}, "notes_on_the_results": {"notes": ["It is a half-metal in HSE06: the minority spin has a gap of 3.62 eV, with the Fermi level about 1.5 eV above the gap's lower edge.", "In r²SCAN+U it is a half-metal too.", "The remaining notes are on the crystal's structure and ground state.", "The crystal lies 15 meV per atom above another structure of this formula, a measured one (COD 1000308) in space group R-3c.", "The Ni ions lie on a symmetry axis and, by a rough count from the net moment, may have their d level partly filled, and no run started from a Jahn–Teller distortion that alternates from ion to ion. So r²SCAN+U could have missed a gap that needs such a distortion, or an order of the orbitals or charges.", "The crystal comes out as a metal with its U, which suits insulators: a U favours moments, and an order of charges or orbitals that would open a gap can be missed."]}, "run_times": {"this_property": ["HSE06 single point with band energies, 2 runs (10 atoms, 175 k-points, bands at 6 k-points, spin-polarised): 45 to 49 s each on 16 vCPUs (AMD EPYC).", "PBEsol+U single point, 6 runs (10 atoms, 36 k-points, spin-polarised): 6 to 10 s each on 4 vCPUs (AMD EPYC), summing to 51 s.", "PBEsol+U search for the lowest filling of the orbitals (10 atoms, 36 k-points, spin-polarised, light settings): 45 s on 4 vCPUs (AMD EPYC).", "Together these used 31 vCPU-minutes."]}}